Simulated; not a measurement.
{"defect": "a dangling bond on N, backed by two Si", "passivant": "F", "place": "2.7 Å into the amorphous Si₃N₄ from interface 1, the Ga face, (0001), of GaN under Si₃N₄", "stack": "Si₃N₄ on the polar faces of GaN", "series": ["one dangling bond's passivants (at H186, a dangling bond on N, backed by two Si) in a stack of Si₃N₄ on the polar faces of GaN, by the passivant", "F on the dangling bonds in a stack of Si₃N₄ on the polar faces of GaN"], "model": "The clean cell has 292 atoms and is 11.5 × 11.5 Å in the plane. It repeats 12 Å of GaN and 11 Å of amorphous Si₃N₄, with no vacuum. In the plane the GaN has r²SCAN's lattice constant (a = 3.184 Å). The film is one small network of about 3.0 g/cm³, which stands in for the glass. 10% of its atoms are H, which its band edges and permittivity leave out. Interface 1 has 13 Ga–N bonds to the film. Interface 2 has seven N–Si bonds to the film, with three threefold N atoms left unbonded to it. Both faces' bonding was chosen by counting electrons, to fill every bond and to offset the crystal's polarisation. In r²SCAN the highest filled level, which lies mostly on N in the film, is 0.4 eV over the channel's valence edge. The cell has one twofold N atom, five fourfold N atoms and one fivefold Si atom. The cell is one of 48 networks that were annealed by switching bonds under a model of springs, with 21 H atoms on chosen sorts of site. The learned potential PET-MAD relaxed the lowest, and r²SCAN chose among eight for a low energy, a clean gap, a small field in the channel and a usual density. The cell was aged until 47 anneals and pushes with PET-MAD proposed nothing that r²SCAN put 0.01 eV lower. r²SCAN then relaxed its atoms and its period. A real interface has many local structures, and this is only one.", "method": "Plane-wave PAW DFT in our DFT code, with waves that fade out about a cutoff of 510 eV and end at 561, the one k-point (¼, ¼, ¼) and 0.01 eV of Gaussian smearing. The meta-GGA r²SCAN and the screened hybrid HSE06 each relaxed all the atoms, at a fixed lattice. The learned potential PET-MAD, which knows no charge, relaxed 11 starts of the bare defect and 40 with the passivant, and proposed their forms. Rough neutral single points, and then the relaxed states' orbitals, suggested which charges could be stable with the Fermi level between about 0.2 and 4.8 eV on HSE06's scale below. No charge past ±4 was tried, nor past ±2 in a cell that differs from the clean one only by an O atom or an added H. r²SCAN relaxed the likeliest forms, and any that were built by rule, with the charge +1, 0 or −1 when bare and +2, +1, 0, −1 or −2 with the passivant. In each charge that the passivated one held, it also relaxed any new form among the lowest two that another learned potential found from those forms and 32 or more distortions. For the passivated defect that search had two rounds, whose starts and forms are counted together, repeats included. The second had more and other distortions, and handed up to twice as many forms to r²SCAN. HSE06 relaxed the lowest of them, and further starts. Each charge's lowest state was then solved again with a free spin and a search for lower electronic states. A charge counts only if it stays at the defect, and its periodic images are removed by this study's own solution of Komsa and Pasquarello's model for layered dielectrics. The single points are only of the charges that HSE06 holds. So small a cell can't show a shallow level. A layer's band edges are calculated apart, in the same functional on a k-mesh, and lined up by the potential at its inner atoms. They are the bulk material's, and lack a thin layer's confinement, though a monolayer's are those of the lone sheet. A crystal's have r²SCAN's shift from spin–orbit coupling, which nothing else has, and a glass's lie in the tails of its bands. No energy has vibrations or temperature.", "known_errors": "Against 10 measured activation energies of H₂'s reaction with dangling bonds and of the H's loss, with zero-point terms, HSE06 was 0.35 eV off on average (16% of their size). That missed our marks, but beat predicting no change between like cases. The others' mean misses were: HISS 0.36 eV (17%), r²SCAN 0.39 eV (18%). At the Si and Ge of a channel, its barriers counted from H₂ in the gas were on average 0.33 eV too low (21%), and its energies to free an H atom 0.48 eV too high (18%). Some of the measured barriers count from H₂ dissolved in the oxide, which could move that first error by 0.1 eV (6%) either way. Those are all in Si, SiGe, SiC or SiO₂, and no other material's, passivant's or step's energy was checked. r²SCAN's anharmonic X–H stretches were on average 2.6% from 12 measured ones, some of them on free surfaces. That failed our check, as it did no better between like cases than predicting no change. Against 10 measured levels of dangling bonds at Si and SiC under SiO₂, HSE06 was 0.58 eV off on average (28% of the gap). That failed our check, as it did no better between like cases than predicting no change. On Si its +1/0 levels were on average 0.31 eV too low (28%), and its 0/−1 levels 0.13 eV too high (12%). On SiC those of a C adatom over a second-layer C, which may not be the measured centre, were 2.01 eV too high (62%). On the hollow site, which was tried afterwards, its +1/0 level was 0.43 eV too low (13%), and its 0/−1 level 0.92 eV too high (28%). Against 46 measured levels of main-group defects in bulk crystals, placed in the middle of such stacks' channels, HSE06 gave a value for 43, and was 0.13 eV off on average (7% of the gap). That missed our marks, but beat predicting no change between like cases. Against 24 measured levels of transition metals placed likewise, HSE06 was 0.18 eV off on average (13% of the gap). That passed our check. Against 9 measured levels in insulators, which are less surely assigned, HSE06 gave a value for 7, and was 0.54 eV off on average (8% of the insulator's calculated gap), mostly too low. That missed our marks, but beat predicting no change between like cases. Against 36 measured valence offsets at insulators, HSE06 was 0.73 eV off on average (36% of their size), mostly too low. That missed our marks, but beat predicting no change between like cases. HSE06's isotropic hyperfine couplings were a median of 22% from 9 measured ones. That missed our marks, but beat predicting no change between like cases. This stack's HSE06 barrier for holes from amorphous Si₃N₄ into GaN, at its (0001) face, is 0.10 eV (23%) over the median of 4 laboratories' measurements, which span 1.6 eV. This stack's HSE06 barrier for holes from GaN into amorphous Si₃N₄, at its (000-1) face, is 0.51 eV (11% of the latter layer's calculated gap) under the median of 2 laboratories' measurements. At the nitride's K centre (a dangling bond on Si with three N behind it), HSE06 had the neutral's spin on that Si, as measured, at 6 of 6 sites, and the measured negative U at 2 of 6 sites (with no value at 1). The mean of its two levels was 1.22 eV too low (27% of the gap). This is no independent check. A 4×4 k-mesh moved r²SCAN's formation energies of seven defects by up to 0.03 eV (about 1%) in a stack on Si that is 12 Å wide, and a Si vacancy's by 0.18 eV (about 5%) in one of 11 Å. The search for forms had one round unless the method says two, and it can miss a lower one, above all in a glass. After one round, a harder search put some charge over 0.1 eV lower in r²SCAN in 18 of 70 random defects, by 0.55 eV on average (19% of those formation energies) and up to 1.3. After two, a third round did so in 8 of 50 others, by 0.47 eV on average (23% of those formation energies) and up to 1.0. A state with fewer than two unpaired electrons had our DFT code's light search for lower electronic states, and its standard one lowered none of 180 such states. In 139 defects, VASP's r²SCAN levels on the same structures differed by 0.02 eV on average (0.8% of the first layer's HSE06 gap). In 73 cases drawn at random, a wider search from another seed found a passivated form over 0.1 eV lower in r²SCAN for 21, by up to 3.44 eV (74% of its binding energy). In 69 cases, VASP's r²SCAN binding energy on the same structures differed by 0.03 eV on average (0.5%).", "notes": ["The stack was built round an H atom at this site, so a larger passivant may have less room than one that was there as the insulator grew.", "In each charge the search preferred forms in which the passivant stays as a cap on that atom. One with other bonds can be lower.", "In HSE06's charge −1 the passivant has left the defect's own atoms, and bonds to Ga136.", "In HSE06's charge −2 the passivant has left the defect's own atoms, and bonds to Ga136.", "The lone interstitial: In HSE06's charge −1 it brings the new bonds Si190–N245, Si206–N269 and Si206–F293. Charge +1 is lower in part of the gap, with holes in a new bond between two of the stack's anions beside the F.", "Where a charge has rebonded, that goes into its binding and reaction energies too.", "In HSE06 the valence band of amorphous Si₃N₄ reaches into the gap of GaN, to 0.45 eV, so a level or a Fermi level under that lies in that band.", "Bare: The defect may have further levels in its own layer's wider gap, since a charge whose orbital lies in the bands of GaN can't be kept on it here.", "Bare: A level within about 1 eV of an edge of amorphous Si₃N₄ may be that of a carrier which the glass traps by itself, beside the defect.", "With the passivant: In HSE06's charge −1 and −2 every held start rebonded, so that the defect left the site at which it was made, or spread into the glass. A level to a charge that stayed includes that rearrangement, which needn't be undone when the carrier returns.", "With the passivant: In HSE06's charge −1 and −2 one of the stack's own H atoms has left its bond (Ga136–H159), which makes another defect. Its energy and levels include that reaction.", "With the passivant: The defect may have further levels in its own layer's wider gap, since a charge whose orbital lies in the bands of GaN can't be kept on it here.", "With the passivant: A level within about 1 eV of an edge of amorphous Si₃N₄ may be that of a carrier which the glass traps by itself, beside the defect."], "conventions": "Edges, levels and orbitals count from each functional's own valence edge of GaN, where that layer comes nearest to the bare defect, though a lone interstitial inside that layer counts from the edge at its own place. A built-in field makes that edge vary with depth, which moves any energy that changes the charge. A binding energy is what it takes to remove the passivant, and a reaction energy is negative where passivation gives energy off. An energy at an edge or at mid-gap has the Fermi level there in GaN, and each defect in its lowest held charge. Atoms keep their numbers in the clean stack, added ones follow those, and z runs across the layers. Each near atom is at its periodic image nearest the defect, so a bond may cross the cell's edge. An IAO charge is an atom's charge in our DFT code's intrinsic atomic orbitals.", "band_edges_eV": {"HSE06": {"GaN": {"valence": 0.0, "conduction": 3.21}, "amorphous Si₃N₄": {"valence": 0.45, "conduction": 4.9}}, "HISS": {"GaN": {"valence": 0.0, "conduction": 4.06}, "amorphous Si₃N₄": {"valence": 0.36, "conduction": 5.64}}, "TASK": {"GaN": {"valence": 0.0, "conduction": 3.11}, "amorphous Si₃N₄": {"valence": 0.52, "conduction": 5.03}}, "r²SCAN": {"GaN": {"valence": 0.0, "conduction": 2.36}, "amorphous Si₃N₄": {"valence": 0.53, "conduction": 4.08}}, "G₀W₀ from HSE06, in the bulk crystal, on HSE06's scale, with no like correction to the defect's levels": {"known_error": "G₀W₀'s edges aren't shown to be better than the hybrids'. It has no vertex terms or vibrations, its gap of Si is 1.41 eV, or 26% over the 1.12 measured at room temperature, and a start from r²SCAN made seven crystals' gaps 6 to 15% narrower.", "GaN": {"valence": -0.8, "conduction": 3.11}}}, "binding_energy_eV": {"against a free F atom": {"with both in charge −1": {"HSE06": 2.1, "HISS": 2.21, "r²SCAN": 2.5}, "at mid-gap": {"HSE06": 2.1, "HISS": 2.21, "r²SCAN": 2.5}, "at the conduction edge": {"HSE06": 3.4, "HISS": 3.91, "r²SCAN": 3.43}}, "against interstitial F, as found at one place 4.7 Å into the amorphous Si₃N₄": {"at mid-gap, with that as the fluoride ion": {"HSE06": -0.58, "r²SCAN": -0.75}, "at the conduction edge, with that as the fluoride ion": {"HSE06": -0.88, "r²SCAN": -0.99}, "at mid-gap, with that in its lowest charge, which in HSE06 is +1": {"HSE06": -1.77, "r²SCAN": -1.31}}}, "reaction_energy_at_mid-gap_eV": {"exchanging atoms with F₂ molecules": {"HSE06": -1.33, "HISS": -1.56, "r²SCAN": -1.64}, "from HF, giving off 1/2 H₂": {"HSE06": 1.58, "HISS": 1.48, "r²SCAN": 1.17}}, "effect on the gap of GaN": {"bare, it has the charge −1 except where the stack's own atoms trap carriers beside it, which may hide a level of its own; with the passivant, it has a deep level in the gap, with a charge that has rebonded": ["HSE06", "HISS", "TASK", "r²SCAN"]}, "lowest_held_charges_as_the_Fermi_level_rises_through_that_gap": {"bare": {"HSE06": ["+1 (with carriers in a trap beside the site)", "0 (with carriers in a trap beside the site)", "−1"], "HISS": ["+1 (with carriers in a trap beside the site)", "0 (with carriers in a trap beside the site)", "−1"], "TASK": ["+1 (with carriers in a trap beside the site)", "0 (with carriers in a trap beside the site)", "−1"]}, "passivated": {"HSE06": ["0", "−1", "−2"], "HISS": ["0", "−1", "−2"], "TASK": ["0", "−1", "−2"], "r²SCAN": ["0", "−1", "−2"]}}, "charge_transition_levels_eV": {"passivated": {"0/−1": {"HSE06": 1.1, "HISS": 1.43, "TASK": 0.08, "r²SCAN": 0.31}, "−1/−2": {"HSE06": 1.91, "HISS": 2.35, "TASK": 1.48, "r²SCAN": 1.43}}}, "agreement_of_the_functionals": {"spread_of_the_binding_energy_at_mid-gap": "0.40 eV, or 19% of HSE06's binding energy", "all_give_the_reaction_with_the_elements_one_sign": true}, "bare_at_mid-gap_in_HSE06": [{"charge": "−1", "net_spin_moment_mu_B": 0, "atoms": [{"atom": "N185", "bonds_angstrom": {"Si193": 1.642, "Si199": 1.655}, "bond_angles_degrees": [137.7], "iao_charge": -1.18, "iao_charge_in_the_clean_stack": -1.0}], "largest_move_of_a_host_atom_angstrom": {"within 5 Å": 0.14, "beyond": 0.04}, "localised_orbitals": [{"eV": 0.68, "spin": "both", "filling": 1.0, "share_on_the_near_atoms": 0.64, "largest_shares": {"N185": 0.22, "N261": 0.16, "N281": 0.1}}, {"eV": 0.84, "spin": "both", "filling": 1.0, "share_on_the_near_atoms": 0.73, "largest_shares": {"N185": 0.29, "N261": 0.18, "N281": 0.09}}], "included_correction_for_periodic_images_eV": 0.12}], "passivated_in_HSE06": [{"charge": "0", "net_spin_moment_mu_B": 0, "atoms": [{"atom": "F293", "bonds_angstrom": {"N185": 1.42}, "iao_charge": -0.22}, {"atom": "N185", "bonds_angstrom": {"F293": 1.42, "Si193": 1.727, "Si199": 1.777}, "bond_angles_degrees": [106.8, 109.7, 143.2], "iao_charge": -0.57, "iao_charge_in_the_clean_stack": -1.0}], "new_bonds_angstrom": {"N185–F293": 1.42}, "largest_move_of_a_host_atom_angstrom": {"within 5 Å": 0.75, "beyond": 0.05}, "included_correction_for_periodic_images_eV": 0.0}, {"charge": "−1", "net_spin_moment_mu_B": 1, "atoms": [{"atom": "F293", "bonds_angstrom": {"Ga136": 1.789}, "iao_charge": -0.55}, {"atom": "N185", "bonds_angstrom": {"Si193": 1.688, "Si199": 1.711}, "bond_angles_degrees": [152.4], "iao_charge": -0.79, "iao_charge_in_the_clean_stack": -1.0}, {"atom": "Ga136", "bonds_angstrom": {"F293": 1.789, "N129": 1.932, "N121": 1.937, "N122": 1.956}, "bond_angles_degrees": [97.2, 105.9, 111.5, 112.7, 113.0, 115.2], "iao_charge": 0.98, "iao_charge_in_the_clean_stack": 0.68}, {"atom": "H159", "bonds_angstrom": {"Ga150": 1.705}, "iao_charge": -0.21, "iao_charge_in_the_clean_stack": -0.18}], "new_bonds_angstrom": {"Ga136–F293": 1.79, "Ga150–H159": 1.71}, "broken_bonds_angstrom": {"Ga136–H159": 2.59}, "largest_move_of_a_host_atom_angstrom": {"within 5 Å": 2.02, "beyond": 0.13}, "hirshfeld_spins": {"N185": 0.68}, "hyperfine_couplings_MHz": [{"atom": "F293", "isotope": "F-19", "isotropic": 215.9, "principal_values": [146.3, 147.8, 353.5]}, {"atom": "N185", "isotope": "N-14", "isotropic": 41.7, "principal_values": [2.0, 3.7, 119.5]}, {"atom": "Si193", "isotope": "Si-29", "isotropic": 34.6, "principal_values": [30.9, 35.6, 37.3]}, {"atom": "Si199", "isotope": "Si-29", "isotropic": 27.7, "principal_values": [25.6, 28.5, 29.0]}], "localised_orbitals": [{"eV": 2.73, "spin": "down", "filling": 0.0, "share_on_the_near_atoms": 0.92, "largest_shares": {"N185": 0.62}}], "included_correction_for_periodic_images_eV": 0.1, "near_atoms_angstrom": {"N185": [0.08, 0.36, 0.75], "H152": [-0.5, 1.36, -0.65], "F293": [-0.24, -1.01, -1.2], "Si193": [1.71, 0.77, 0.6], "Si199": [-1.42, 0.38, 1.57], "N151": [-1.15, 2.04, -1.06], "N280": [-1.91, -1.23, 1.29], "N291": [1.04, -2.28, 0.85], "Si194": [-0.58, -2.24, 1.58], "N261": [2.46, 1.17, -0.87], "N286": [1.46, 2.16, 1.73], "N281": [2.91, -0.37, 1.18], "Ga136": [-0.08, -1.35, -2.95], "N169": [-2.79, 1.26, 1.1], "N266": [-3.11, -0.14, -1.09], "N264": [-0.95, 1.16, 2.99], "N122": [0.4, 0.46, -3.51], "Si206": [0.0, 2.65, 2.48], "H159": [-0.79, -3.48, -1.65], "N129": [-1.85, -1.84, -3.56], "N121": [1.26, -2.66, -3.42], "Ga150": [-2.11, -3.59, -2.72]}}, {"charge": "−2", "net_spin_moment_mu_B": 0, "atoms": [{"atom": "F293", "bonds_angstrom": {"Ga136": 1.766}, "iao_charge": -0.55}, {"atom": "N185", "bonds_angstrom": {"Si193": 1.634, "Si199": 1.646}, "bond_angles_degrees": [141.8], "iao_charge": -1.17, "iao_charge_in_the_clean_stack": -1.0}, {"atom": "Ga136", "bonds_angstrom": {"F293": 1.766, "N129": 1.936, "N121": 1.943, "N122": 1.95}, "bond_angles_degrees": [99.3, 109.5, 109.5, 111.9, 112.7, 113.1], "iao_charge": 0.98, "iao_charge_in_the_clean_stack": 0.68}, {"atom": "H159", "bonds_angstrom": {"Ga150": 1.601}, "iao_charge": -0.17, "iao_charge_in_the_clean_stack": -0.18}, {"atom": "Ga150", "bonds_angstrom": {"H159": 1.601, "N129": 1.968, "N135": 2.017, "N134": 2.039}, "bond_angles_degrees": [81.7, 102.1, 105.1, 105.6, 111.1, 146.8], "iao_charge": 0.74, "iao_charge_in_the_clean_stack": 0.89}, {"atom": "N155", "bonds_angstrom": {"H156": 1.025, "Si215": 1.693, "Si231": 1.781}, "bond_angles_degrees": [88.9, 113.7, 119.6], "iao_charge": -1.0, "iao_charge_in_the_clean_stack": -0.91}], "new_bonds_angstrom": {"Ga136–F293": 1.77, "Ga150–H159": 1.6}, "broken_bonds_angstrom": {"Ga136–H159": 2.87, "Ga150–N155": 2.56}, "largest_move_of_a_host_atom_angstrom": {"within 5 Å": 2.33, "beyond": 0.15}, "localised_orbitals": [{"eV": 1.26, "spin": "both", "filling": 1.0, "share_on_the_near_atoms": 0.79, "largest_shares": {"N185": 0.45}}], "included_correction_for_periodic_images_eV": 0.46}], "charges_tried_and_not_held_with_the_passivant": {"r²SCAN": {"+2": "a hole lay in the stack's own filled states, wholly or in part", "+1": "the charge or a change of bonds went elsewhere in the stack"}}, "run_times": ["r²SCAN relaxation in our DFT code, 19 runs (291 to 293 atoms): 60 to 1,205 s each on 16 vCPUs (AMD EPYC, Intel Xeon).", "search of the defect's forms with the learned potential PET-MAD, 5 runs (291 to 293 atoms): 301 to 980 s each on 16 vCPUs (AMD EPYC, Intel Xeon).", "r²SCAN single point with a search for lower states in our DFT code (292 atoms): 124 s on 16 vCPUs (AMD EPYC).", "r²SCAN rough single points on the proposed forms in our DFT code, 11 runs (291 to 293 atoms): 52 to 349 s each on 16 vCPUs (AMD EPYC, Intel Xeon, Intel Xeon 6975P-C).", "r²SCAN single point with a search for lower states in our DFT code, 9 runs (291 to 293 atoms): 12 to 18 s each on one H100.", "HSE06 relaxation in our DFT code, 3 runs (292 to 293 atoms): 446 to 520 s each on 16 vCPUs (AMD EPYC, Intel Xeon).", "HSE06 single point with a search for lower states in our DFT code, 4 runs (292 to 293 atoms): 599 to 805 s each on 32 vCPUs (AMD EPYC).", "HSE06 relaxation in our DFT code, 6 runs (291 to 292 atoms): 17 to 47 s each on one H100.", "HSE06 relaxation in our DFT code, 2 runs (291 to 293 atoms): 1,140 to 1,291 s each on 32 vCPUs (AMD EPYC, Intel Xeon).", "HSE06 single point with a search for lower states in our DFT code, 6 runs (291 to 292 atoms): 39 to 96 s each on one H100.", "HISS single point with a search for lower states in our DFT code, 6 runs (291 to 292 atoms): 53 to 124 s each on one H100.", "HISS single point with a search for lower states in our DFT code (292 atoms): 620 s on 32 vCPUs (AMD EPYC).", "TASK single point with a search for lower states in our DFT code, 6 runs (291 to 292 atoms): 13 to 31 s each on one H100.", "TASK single point with a search for lower states in our DFT code (292 atoms): 135 s on 16 vCPUs (AMD EPYC).", "r²SCAN relaxation in our DFT code, 18 runs (292 to 293 atoms): 12 to 49 s each on one H100.", "relaxations with a learned potential, and not DFT, 12 runs (292 to 293 atoms): 7 to 19 s each on one shared H100."]}